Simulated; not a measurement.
{"formula": "Mn4As3", "space_group": "C2/m", "property": "a calculation that gave no result", "of": {"calculation": "magnetocrystalline anisotropy", "settings": {"functional": "r2SCAN", "self-consistent": false}}, "method": {"name": "magnetocrystalline anisotropy, for the crystal as relaxed in r²SCAN", "program": "dft"}, "notes": ["The remaining notes are on the crystal's structure and ground state.", "A non-collinear magnetic order, of which none was calculated, may be lower.", "r²SCAN can give a metal moments that are too large, or that the real one lacks, and can choose the wrong order.", "r²SCAN's large moments on Mn made several metals' volumes over 5% too large in our tests."], "caution": "The crystal's structure or ground state is in some doubt; see the notes after the results.", "structure": {"cell": {"a": 13.607, "b": 3.723, "c": 9.645, "beta": 101.32}, "sites": [["Mn", "2a", 0, 0, 0], ["Mn", "2c", 0, 0, 0.5], ["Mn", "4i", 0.2218, 0, 0.1562], ["Mn", "4i", 0.3418, 0, 0.5523], ["Mn", "4i", 0.436, 0, 0.2724], ["As", "4i", 0.0677, 0, 0.2762], ["As", "4i", 0.1814, 0, 0.6511], ["As", "4i", 0.3648, 0, 0.0135]], "relaxed_in": "r²SCAN", "starting_structure": "a calculated one from the Materials Project"}, "ground_state": {"method": "r²SCAN", "program": "dft", "energy_above_hull_meV_per_atom": 23, "magnetic_order": "ferrimagnetic", "kind_of_order_is_decided_in_this_method": false}, "notes_on_the_results": {"notes": ["The anisotropy is not settled, since the spins' response to spin–orbit coupling comes out unstable. An unstable response may be the method's fault, or the calculated collinear order may be no minimum.", "The remaining notes are on the crystal's structure and ground state.", "Learned potentials relaxed some other structures of this formula and put them higher, and DFT didn't calculate them, so one may still be lower.", "The magnetic order is undecided, since the lowest states are too close to rank with confidence.", "In its magnetic order, a distortion shifts atoms by up to 0.03 Å, which is averaged out in the structure that is given."]}, "run_times": {"this_calculation": ["r²SCAN single point with force-theorem magnetic anisotropy, stopped by an error, 3 runs (14 atoms, 192 k-points, spin-polarised): 2.2 to 5.7 min each on 16 vCPUs (AMD EPYC), summing to 10 min."]}}